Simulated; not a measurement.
{"formula": "Ti2I2BrCl", "space_group": "Pmn2_1", "property": "electric field gradients and quadrupole couplings", "method": {"name": "r²SCAN+U+rVV10 (U = 1.4 eV on Ti)", "program": "dft", "known_error": "In our tests on 74 crystals, none a known magnet or with a U, 83 quadrupole couplings lay typically 10% from the measured ones, but small ones can be far off, and in four salts with nearly degenerate d orbitals Fe's Mössbauer splittings were mostly 1.6 to 3 times too large."}, "notes": ["The gradients are for atoms at rest. Vzz is the tensor's principal value of largest size. A coupling is the size of eQVzz/h, for the isotope's tabulated quadrupole moment Q (Stone, IAEA, INDC(NDS)-0833, 2021). A site's number counts its element's sites in the structure's order.", "Spin–orbit coupling is left out, which can move the gradients at and beside I. In our tests it moved some heavy elements' by next to nothing, and Bi's in Bi₂Se₃ by over half.", "The gradients are those of the magnetic state, whose order, uneven filling of the orbitals or slight distortion can give a site a gradient or an asymmetry that the structure's symmetry forbids. Where it makes a site's atoms differ, the largest is given. An NQR line leaves out the hyperfine field of that order, which would split it.", "The remaining notes are on the crystal's structure and ground state.", "In our tests on five chlorides and bromides, the gap in r²SCAN with a U was up to 1.5 eV too narrow.", "r²SCAN+U+rVV10 can choose the wrong magnetic order, or give one to a crystal that really has none."], "caution": "Some of these results are doubtful; see the notes after them.", "structure": {"cell": {"a": 4.029, "b": 6.856, "c": 13.144}, "sites": [["Ti", "2a", 0, -0.0336, -0.0017], ["Ti", "2a", 0, 0.5169, 0.5], ["I", "2a", 0, 0.3094, 0.8658], ["I", "2a", 0, 0.8605, 0.6306], ["Br", "2a", 0, 0.1903, 0.3857], ["Cl", "2a", 0, 0.6404, 0.0954]], "relaxed_in": "r²SCAN+U+rVV10 (U = 1.4 eV on Ti)", "starting_structure": "a calculated one from the Open Quantum Materials Database"}, "values": {"sites": {"Ti1": {"Vzz_1e21_V_per_m2": 4.26, "asymmetry": 0.41, "isotope": "49Ti", "quadrupole_coupling_size_MHz": 25.5, "highest_NQR_line_MHz": 5.36}, "Ti2": {"Vzz_1e21_V_per_m2": 4.4, "asymmetry": 0.23, "isotope": "49Ti", "quadrupole_coupling_size_MHz": 26.3, "highest_NQR_line_MHz": 5.6}, "I1": {"Vzz_1e21_V_per_m2": 3.46, "asymmetry": 0.83, "isotope": "127I", "quadrupole_coupling_size_MHz": 57.5, "highest_NQR_line_MHz": 15.6}, "I2": {"Vzz_1e21_V_per_m2": -3.35, "asymmetry": 0.36, "isotope": "127I", "quadrupole_coupling_size_MHz": 55.7, "highest_NQR_line_MHz": 16.3}, "Br": {"Vzz_1e21_V_per_m2": 2.27, "asymmetry": 0.86, "isotope": "79Br", "quadrupole_coupling_size_MHz": 16.9, "highest_NQR_line_MHz": 9.47}, "Cl": {"Vzz_1e21_V_per_m2": -2.91, "asymmetry": 0.53, "Vzz_axis": "at 64° to its shortest bond (to Ti)", "isotope": "35Cl", "quadrupole_coupling_size_MHz": 5.75, "highest_NQR_line_MHz": 3.0}}}, "ground_state": {"method": "r²SCAN+U+rVV10", "program": "dft", "energy_above_hull_meV_per_atom": 16, "magnetic_order": "antiferromagnetic"}, "notes_on_the_results": {"notes": ["By Löwdin's projections, Cl's p orbital along the axis of Vzz holds 1.88 electrons, and the two across it 1.83 each on average. These counts move charge from anions to cations, so they compare only between sites with like neighbours, and to about 0.03 electron. In our tests an imbalance of under 0.2 electron followed the gradient poorly.", "Where the asymmetry is near 1, Vzz's sign and axis say little.", "The remaining notes are on the crystal's structure and ground state.", "The crystal's relaxation moved far from the starting structure.", "In its magnetic order, a distortion shifts atoms by up to 0.01 Å, which is averaged out in the structure that is given.", "The electrons with a U may settle in several states, and this is the lowest that a search found in this cell."]}, "run_times": {"this_property": ["r²SCAN+U+rVV10 single point with electric field gradients (24 atoms, 60 k-points, spin-polarised): 3.5 min on 16 vCPUs (Intel Xeon).", "r²SCAN+U+rVV10 single point (24 atoms, 60 k-points, spin-polarised): 2.2 min on 16 vCPUs (Intel Xeon).", "Together these used 91 vCPU-minutes."]}}